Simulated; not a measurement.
{"material": "amorphous SiO₂/largely crystalline HfO₂ with an oxide layer of 50% Pb and 50% Ti", "family": "dipole layers between amorphous silica and largely crystalline hafnia", "design": {"dopant": "Ti", "codopant": "Pb", "share": 50}, "added_cations_1e14_per_cm2": {"Pb": 3.63, "Ti": 3.63}, "method": "Learned potentials made this structure. NEP89 quenched the two films, and PET-MAD relaxed them, and then, with every mass set to 25 u, melted the middle of the stack at 5000 K, held it at 3200 K for 4.5 ps, cooled it to 1400 K in 9 ps and then to 100 K, and relaxed it. r²SCAN at 500 eV (PAW, Γ point, dipole correction) then relaxed it for up to 12 steps, towards 0.12 eV/Å. Atoms tagged 0 stayed where the potentials put them, and those tagged 2 moved as one body. The undoped stacks' and crystalline oxides' values were calculated beforehand in the DFT code, with the same PAW files. A threshold shift is the vacuum step of a blank, which is the same stack with a layer of HfO₂, less this stack's.", "check_against_measurements": "This method missed its check: for six elements, differences between mean shifts were 0.32 V off, where 0.25 was allowed and predicting no change gives 0.44. That supports a large change's direction, and not its size. The other quantities are unchecked. No measured shift was compared for Pb. Measured with Ti alone, in other stacks: about +0.25 V for 1 nm of its oxide (Maeng et al., Applied Physics Letters 96, 082905, 2010).", "limits": "There is no silicon channel, gate metal or fixed charge, and the layer was put at the interface by hand. The potentials have no explicit long-range electrostatics. PET-MAD's energies favour large dipoles more than r²SCAN's do, so it probably exaggerates differences between layers. The slab's free faces can set its gap. The melt's height is fixed by an assumed volume for each oxide, which the added thickness mostly repeats.", "note": "This is one small glass. Its step scatters from glass to glass by 0.6 to 1.2 V, depending on the layer, so only the mean of many is a prediction. A state's shares are as the DFT code divides it among the atoms, and another division would give other shares.", "zero_of_the_shifts": "The blank only adds HfO₂ to HfO₂, which should shift nothing, yet its vacuum step lies 0.26 ± 0.05 V from that of the stack with no layer, for an unknown cause. So the zero of these shifts is unsure by about that much, and those from the blank were mostly more negative than the measured ones.", "threshold_shift_of_all_cells_V": {"mean": -0.456, "standard_error": 0.061, "cells": 127, "mean_from_the_stack_with_no_layer": -0.196}, "r2SCAN": {"vacuum_step_hafnia_less_silica_eV": -0.769, "slab_gap_eV": 3.603, "highest_filled_state_shares": {"O": 0.81, "Si": 0.01, "Hf": 0.03, "Pb": 0.14, "Ti": 0.01}, "lowest_empty_state_shares": {"O": 0.24, "Si": 0.0, "Hf": 0.02, "Pb": 0.1, "Ti": 0.64}, "threshold_shift_V": -0.815, "largest_force_left_eV_per_angstrom": 0.112, "dopants": {"Pb": {"effective_coordination_number": 3.48, "oxygen_bond_angstrom": 2.374, "share_of_its_oxygens_on_Si": 0.09, "share_of_its_oxygens_on_Hf": 0.55}, "Ti": {"effective_coordination_number": 4.06, "oxygen_bond_angstrom": 1.836, "share_of_its_oxygens_on_Si": 0.2, "share_of_its_oxygens_on_Hf": 0.47}}, "Si_O_Si_bridges": 46, "oxygens_on_one_Si": 4, "O_O_bonds": 0}, "structure_from_the_learned_potentials": {"cell_angstrom": [10.5, 10.5, 29.0], "elements": "O O Si O O O O Si O O O Si O O O Si O Si Si O O O O O O O Si O Si Si O O O Si O O Si O Si O Si O O O O Si O O Si O Si O O O O Si O O Si O O Si Si O O Si Si O Si Si O O O Hf O Hf O Hf Hf Hf Hf Hf O O O O O Hf O O O O O O O Hf O Hf O Hf O Hf O O Hf O Hf O Hf O O O Hf O O O O Hf O O O O O Hf O Hf Hf O O O Hf O Hf O O O O Hf O Hf O O O O Pb Ti O O O Ti Pb O O Pb O Ti Ti O O O O Pb O O", "tags": "01110110011110011111010011011001010100000110011000001100011110110000110111122212122222121112121122212221112212111122212212121121121111112222212111111111111111111111", "positions_angstrom": [[8.967, 6.445, 8.101], [7.587, 1.371, 12.632], [2.347, 2.593, 11.405], [5.013, 6.852, 9.58], [9.405, 0.626, 7.987], [0.007, 5.399, 12.586], [9.222, 5.013, 10.257], [9.169, 3.607, 6.232], [5.308, 5.463, 5.273], [5.896, 3.35, 13.197], [7.648, 7.49, 10.142], [7.381, 7.734, 11.703], [3.207, 7.447, 11.385], [7.286, 8.563, 7.865], [1.901, 3.538, 7.514], [0.561, 0.355, 11.891], [8.002, 0.326, 10.149], [2.039, 4.351, 8.895], [9.401, 10.458, 9.429], [3.042, 9.487, 9.73], [4.008, 9.13, 7.354], [3.621, 4.729, 9.089], [6.119, 5.39, 7.706], [0.86, 5.498, 8.774], [3.293, 1.383, 10.895], [7.748, 9.236, 12.188], [3.455, 10.267, 8.349], [8.331, 3.884, 12.43], [2.899, 9.089, 11.317], [6.698, 5.622, 6.154], [3.082, 10.198, 5.192], [0.018, 0.606, 10.381], [2.336, 0.606, 7.525], [7.294, 0.181, 11.593], [7.866, 4.524, 5.807], [1.28, 1.784, 12.28], [9.377, 0.523, 6.36], [7.292, 7.122, 5.798], [1.704, 3.716, 5.911], [3.676, 7.601, 5.058], [1.979, 0.696, 5.93], [3.746, 9.613, 12.581], [5.791, 7.661, 11.979], [3.804, 6.419, 7.238], [4.608, 0.813, 8.872], [4.918, 3.768, 11.961], [5.715, 0.32, 11.229], [8.884, 2.026, 5.908], [8.414, 7.812, 8.775], [9.402, 3.874, 7.817], [4.685, 5.792, 8.429], [0.396, 0.261, 5.783], [1.698, 3.44, 10.195], [3.352, 3.478, 12.332], [2.661, 4.949, 5.348], [9.754, 5.168, 8.722], [0.123, 4.007, 5.55], [1.511, 5.706, 15.118], [7.472, 2.836, 13.295], [4.956, 5.329, 11.693], [8.2, 6.51, 12.388], [7.172, 8.71, 6.231], [9.088, 5.198, 11.867], [5.37, 2.868, 10.657], [8.358, 9.813, 5.862], [4.127, 9.036, 5.737], [3.829, 6.07, 5.655], [2.122, 2.226, 5.354], [4.688, 6.823, 11.16], [4.823, 1.348, 10.364], [5.762, 9.239, 5.565], [9.598, 8.856, 9.169], [8.509, 1.908, 17.767], [7.103, 3.16, 18.624], [5.562, 1.934, 18.203], [3.797, 9.391, 22.407], [0.296, 5.51, 23.887], [2.044, 1.555, 23.51], [3.698, 8.341, 18.701], [7.293, 4.147, 22.417], [5.496, 5.783, 19.809], [2.046, 6.807, 23.515], [9.035, 5.557, 21.936], [7.297, 7.955, 23.942], [9.033, 0.306, 21.924], [0.295, 7.953, 23.938], [3.982, 9.594, 20.252], [0.295, 4.144, 22.413], [7.251, 1.724, 20.097], [0.482, 9.552, 16.594], [0.345, 9.683, 20.221], [5.548, 8.277, 22.126], [8.792, 10.462, 15.422], [2.044, 5.556, 21.932], [2.596, 4.704, 17.99], [8.922, 5.618, 19.738], [7.292, 2.702, 23.94], [7.294, 9.393, 22.407], [9.042, 3.031, 22.124], [8.959, 0.666, 19.837], [9.044, 8.277, 22.123], [0.294, 9.392, 22.409], [7.289, 0.26, 23.882], [0.298, 4.893, 20.107], [7.42, 8.346, 18.698], [9.388, 7.267, 18.635], [9.041, 1.556, 23.51], [5.543, 3.03, 22.126], [1.817, 0.872, 19.907], [5.546, 5.559, 21.934], [0.051, 1.767, 20.089], [3.732, 1.671, 19.891], [1.847, 0.82, 16.67], [5.513, 10.105, 14.977], [3.796, 0.257, 23.88], [2.046, 3.027, 22.121], [0.295, 2.7, 23.933], [0.28, 8.751, 18.395], [5.542, 0.307, 21.922], [3.795, 7.952, 23.938], [7.272, 4.348, 20.298], [2.045, 8.277, 22.123], [8.329, 4.757, 17.982], [5.546, 6.806, 23.52], [1.971, 10.387, 14.767], [3.767, 2.982, 18.251], [5.543, 1.553, 23.51], [1.804, 7.378, 18.66], [3.792, 4.329, 20.262], [0.287, 0.26, 23.88], [5.504, 0.557, 19.782], [0.142, 8.127, 14.23], [2.206, 5.595, 19.749], [7.212, 9.654, 20.288], [0.228, 1.834, 15.902], [3.484, 1.918, 16.406], [7.292, 5.51, 23.898], [9.044, 6.807, 23.519], [3.792, 2.699, 23.94], [3.795, 4.144, 22.414], [2.042, 0.304, 21.927], [1.814, 2.147, 18.273], [3.795, 5.509, 23.889], [3.95, 8.434, 16.575], [0.645, 4.37, 16.794], [0.087, 6.249, 14.251], [2.191, 10.056, 18.341], [10.064, 0.152, 13.112], [9.301, 5.686, 15.324], [8.91, 1.623, 15.993], [7.264, 5.732, 16.081], [7.318, 6.858, 20.08], [5.744, 9.814, 18.133], [2.869, 8.241, 14.437], [5.493, 4.446, 18.246], [5.656, 9.119, 16.393], [10.445, 9.836, 14.743], [7.181, 8.038, 16.588], [1.373, 9.451, 11.732], [5.504, 7.333, 18.479], [8.946, 9.774, 18.388], [4.067, 0.985, 13.99], [3.764, 6.868, 20.127], [7.919, 2.756, 14.851]]}, "structure_after_r2SCAN": {"cell_angstrom": [10.5, 10.5, 29.0], "elements": "O O Si O O O O Si O O O Si O O O Si O Si Si O O O O O O O Si O Si Si O O O Si O O Si O Si O Si O O O O Si O O Si O Si O O O O Si O O Si O O Si Si O O Si Si O Si Si O O O Hf O Hf O Hf Hf Hf Hf Hf O O O O O Hf O O O O O O O Hf O Hf O Hf O Hf O O Hf O Hf O Hf O O O Hf O O O O Hf O O O O O Hf O Hf Hf O O O Hf O Hf O O O O Hf O Hf O O O O Pb Ti O O O Ti Pb O O Pb O Ti Ti O O O O Pb O O", "tags": "01110110011110011111010011011001010100000110011000001100011110110000110111122212122222121112121122212221112212111122212212121121121111112222212111111111111111111111", "positions_angstrom": [[8.967, 6.445, 8.101], [7.557, 1.324, 12.519], [2.263, 2.53, 11.412], [5.008, 6.817, 9.604], [9.405, 0.626, 7.987], [-0.081, 5.243, 12.627], [9.208, 4.97, 10.248], [9.169, 3.607, 6.232], [5.308, 5.463, 5.273], [5.806, 3.26, 13.202], [7.619, 7.462, 10.119], [7.336, 7.678, 11.679], [3.142, 7.406, 11.342], [7.286, 8.563, 7.865], [1.901, 3.538, 7.514], [0.46, 0.287, 11.903], [7.849, 0.229, 10.054], [2.029, 4.339, 8.906], [9.311, 10.45, 9.422], [3.026, 9.463, 9.704], [4.008, 9.13, 7.354], [3.609, 4.728, 9.079], [6.119, 5.39, 7.706], [0.86, 5.498, 8.774], [3.198, 1.336, 10.854], [7.672, 9.191, 12.152], [3.455, 10.267, 8.349], [8.202, 3.848, 12.404], [2.808, 9.047, 11.277], [6.698, 5.622, 6.154], [3.082, 10.198, 5.192], [-0.166, 0.63, 10.445], [2.336, 0.606, 7.525], [7.196, 0.116, 11.531], [7.866, 4.524, 5.807], [1.204, 1.706, 12.289], [9.377, 0.523, 6.36], [7.292, 7.122, 5.798], [1.704, 3.716, 5.911], [3.676, 7.601, 5.058], [1.979, 0.696, 5.93], [3.585, 9.574, 12.575], [5.752, 7.572, 11.991], [3.804, 6.419, 7.238], [4.608, 0.813, 8.872], [4.815, 3.705, 11.991], [5.605, 0.261, 11.249], [8.884, 2.026, 5.908], [8.414, 7.812, 8.775], [9.402, 3.874, 7.817], [4.685, 5.792, 8.429], [0.396, 0.261, 5.783], [1.669, 3.42, 10.199], [3.263, 3.378, 12.376], [2.661, 4.949, 5.348], [9.754, 5.168, 8.722], [0.123, 4.007, 5.55], [1.285, 5.46, 15.169], [7.382, 2.751, 13.243], [4.817, 5.27, 11.722], [8.18, 6.469, 12.356], [7.172, 8.71, 6.231], [9.025, 5.126, 11.855], [5.273, 2.832, 10.675], [8.358, 9.813, 5.862], [4.127, 9.036, 5.737], [3.829, 6.07, 5.655], [2.122, 2.226, 5.354], [4.623, 6.77, 11.172], [4.743, 1.312, 10.384], [5.762, 9.239, 5.565], [9.586, 8.858, 9.174], [8.074, 1.569, 17.675], [6.716, 2.784, 18.64], [5.15, 1.575, 18.278], [3.379, 8.998, 22.458], [-0.122, 5.116, 23.938], [1.626, 1.161, 23.561], [3.22, 7.936, 18.795], [6.875, 3.754, 22.468], [5.084, 5.421, 19.864], [1.628, 6.413, 23.566], [8.618, 5.164, 21.986], [6.88, 7.562, 23.993], [8.615, -0.087, 21.975], [-0.123, 7.559, 23.989], [3.584, 9.212, 20.299], [-0.123, 3.75, 22.463], [6.877, 1.345, 20.109], [0.145, 9.206, 16.601], [-0.077, 9.292, 20.261], [5.13, 7.883, 22.177], [8.488, 10.142, 15.307], [1.626, 5.163, 21.983], [2.19, 4.355, 18.042], [8.513, 5.238, 19.78], [6.875, 2.309, 23.99], [6.877, 9.0, 22.458], [8.624, 2.637, 22.174], [8.561, 0.254, 19.909], [8.626, 7.883, 22.174], [-0.124, 8.999, 22.46], [6.872, -0.133, 23.932], [-0.128, 4.491, 20.173], [7.025, 7.965, 18.759], [8.974, 6.906, 18.7], [8.623, 1.163, 23.56], [5.125, 2.637, 22.177], [1.415, 0.493, 19.974], [5.128, 5.166, 21.984], [-0.363, 1.373, 20.127], [3.335, 1.284, 19.973], [1.531, 0.461, 16.759], [4.991, 9.667, 15.078], [3.379, -0.136, 23.931], [1.629, 2.634, 22.171], [-0.123, 2.307, 23.984], [-0.142, 8.395, 18.408], [5.124, -0.086, 21.973], [3.378, 7.558, 23.988], [6.879, 3.96, 20.333], [1.627, 7.884, 22.174], [7.958, 4.389, 18.008], [5.129, 6.413, 23.571], [1.794, 10.128, 14.841], [3.381, 2.638, 18.361], [5.125, 1.16, 23.561], [1.327, 6.982, 18.754], [3.368, 3.934, 20.305], [-0.131, -0.134, 23.931], [5.109, 0.185, 19.838], [0.091, 7.948, 14.152], [1.764, 5.204, 19.81], [6.816, 9.271, 20.346], [-0.091, 1.388, 15.908], [3.122, 1.624, 16.481], [6.874, 5.117, 23.948], [8.626, 6.414, 23.57], [3.374, 2.306, 23.99], [3.377, 3.75, 22.465], [1.624, -0.089, 21.978], [1.435, 1.772, 18.342], [3.377, 5.116, 23.94], [3.499, 8.067, 16.712], [0.362, 4.073, 16.713], [-0.098, 6.087, 14.301], [1.783, 9.666, 18.419], [9.999, 0.024, 13.139], [9.076, 5.594, 15.376], [8.593, 1.29, 15.947], [7.021, 5.362, 16.063], [6.907, 6.47, 20.13], [5.426, 9.493, 18.167], [2.727, 8.074, 14.367], [5.102, 4.092, 18.304], [5.219, 8.698, 16.51], [10.227, 9.621, 14.751], [6.753, 7.614, 16.668], [1.26, 9.399, 11.612], [5.074, 7.018, 18.593], [8.542, 9.414, 18.405], [3.83, 0.837, 14.142], [3.323, 6.463, 20.198], [7.803, 2.582, 14.8]]}, "run_times": ["melt and quench of 2 cells with the learned potential PET-MAD, 64 runs (164 atoms): 3,334 to 6,077 s each on 4 vCPUs (AMD EPYC).", "r²SCAN relaxation, 127 runs (164 atoms): 115 to 1,108 s each on 16 vCPUs (AMD EPYC, Intel Xeon).", "HSE06 single point, 4 runs (164 atoms): 477 to 693 s each on 16 vCPUs (AMD EPYC)."]}